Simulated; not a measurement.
{"formula": "Cs3V5O14", "space_group": "P31m", "property": "spin–orbit splittings at the band edges", "method": {"name": "r²SCAN with spin–orbit coupling", "program": "dft", "known_error": "In our tests on 11 semiconductors with no atom heavier than tellurium, r²SCAN's split-off energies were typically 5% under the measured ones (in Carrier and Wei, arXiv:cond-mat/0403409), while its gaps are usually too narrow, and its spin splittings have had only one test against measurement (Sakano et al., arXiv:1205.3005)."}, "notes": ["The bands, and so the gap, were made self-consistent with spin–orbit coupling, with no atom moved.", "The remaining notes are on the crystal's structure and ground state.", "In our tests on thirteen oxides of pentavalent V, the gap in r²SCAN was from 13% narrower than the measured one to 30% wider, and more often wider."], "values": {"r²SCAN_gap_without_the_coupling_eV": 2.4, "r²SCAN_gap_with_the_coupling_eV": 2.38, "valence_top_at": "L", "conduction_bottom_at": "Γ", "valence_spin_splitting_meV": 0, "valence_spin_splitting_coefficient_α_eV_Å": "under 0.05", "conduction_spin_splitting_meV": 0, "conduction_spin_splitting_coefficient_α_eV_Å": "under 0.05"}, "structure": {"cell": {"a": 8.666, "c": 5.889}, "sites": [["Cs", "3c", 0.3817, 0, 0], ["V", "2b", "1/3", "2/3", 0.4797], ["V", "3c", 0.7695, 0, 0.4974], ["O", "2b", "1/3", "2/3", 0.7556], ["O", "3c", 0.1667, 0, 0.4442], ["O", "3c", 0.7436, 0, 0.7663], ["O", "6d", 0.1691, 0.7087, 0.3783]], "relaxed_in": "r²SCAN", "starting_structure": "a guess, made by putting other elements into another crystal's structure, and relaxing or resizing it with learned potentials"}, "ground_state": {"method": "r²SCAN", "program": "dft", "energy_above_hull_meV_per_atom": 0, "magnetic_order": "none"}, "notes_on_the_results": {"notes": ["Without the coupling, neither edge is a threefold level that lies clear of the other bands, so no split-off energy is given.", "Spins at the valence edge: the band's two branches lie within 1 meV of each other. Near L they have no splitting that is linear in k, or one with a coefficient under 0.05 eV Å. The fit gives about 0.017, which is too small to be resolved here.", "Spins at the conduction edge: the band's two branches lie within 1 meV of each other. Near Γ they have no splitting that is linear in k, or one with a coefficient under 0.05 eV Å."]}, "run_times": {"this_property": ["r²SCAN+SOC single point with band energies (22 atoms, 36 k-points, with a search for the band edges over many further k-points): 83 s on 16 vCPUs (Intel Xeon)."]}}